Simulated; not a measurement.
{"formula": "Ba6P2N", "space_group": "P2_1/c", "property": "band gap and magnetic moments under pressure", "method": {"name": "r²SCAN+rVV10, from cells of slightly less and more volume with the shape and atoms relaxed, at 0 K", "program": "dft", "known_error": "In our tests of r²SCAN on nine mostly stiff crystals without moments, the gap's dE/d ln V was on average 1.0 eV from the measured one and its dE/dP 7 meV per GPa, though a soft crystal's error per GPa can be many times that, and those tests say nothing of a magnet's slopes."}, "notes": ["The remaining notes are on the crystal's structure and ground state.", "r²SCAN+rVV10 can choose the wrong magnetic order, or give one to a crystal that really has none."], "caution": "Some of these results are doubtful; see the notes after them.", "structure": {"cell": {"a": 7.344, "b": 8.719, "c": 12.109, "beta": 124.95}, "sites": [["Ba", "4e", 0.1231, 0.0397, 0.2483], ["Ba", "4e", 0.2056, 0.7049, 0.0593], ["Ba", "4e", 0.3693, 0.1527, 0.0565], ["P", "4e", 0.3029, 0.1153, 0.7437], ["N", "2a", 0, 0, 0]], "relaxed_in": "r²SCAN+rVV10", "starting_structure": "a calculated one from the Alexandria database"}, "values": {"gap_slope_with_pressure_meV_per_GPa": 7.4, "gap_slope_with_log_volume_eV": -0.19, "least_direct_gap_slope_with_log_volume_eV": -0.07, "log_moment_slope_with_log_volume": 0.0, "hydrostatic_bulk_modulus_GPa": 25.1}, "ground_state": {"method": "r²SCAN+rVV10", "program": "dft", "energy_above_hull_meV_per_atom": 16, "band_gap_eV": 0.12, "magnetic_order": "ferromagnetic", "kind_of_order_is_decided_in_this_method": false}, "notes_on_the_results": {"notes": ["With 1% less and more volume (steps of 0.01 in ln V), and the shape and atoms relaxed, in the same magnetic order, the pressure changes by +0.26 and −0.25 GPa, which is a bulk modulus of 25.1 GPa. Each 1% of volume changes a by 0.36%, b by 0.16% and c by 0.50%, and the angles too.", "The r²SCAN+rVV10 gap changes by +2 meV when squeezed and by −2 meV when stretched, so dE/d ln V is −0.19 eV and dE/dP is 7.4 meV per GPa.", "The least direct gap changes by 0 meV when squeezed and by −1 meV when stretched, so its dE/d ln V is −0.07 eV and its dE/dP is 2.7 meV per GPa.", "The integral of the spin density's size, which is 0.26 μB per atom, changes by −0.02% when squeezed and by −0.01% when stretched, so d ln m/d ln V is 0.00. The net moment doesn't change.", "A slope of under 1 eV in the volume is within the method's error, so even its sign is unsure.", "The remaining notes are on the crystal's structure and ground state.", "A distortion to a lower symmetry shifts atoms by up to 0.03 Å, which is averaged out in the structure that is given.", "In r²SCAN+rVV10, a gap as narrow as this crystal's is often half the real one, or less."]}, "run_times": {"this_property": ["r²SCAN+rVV10 relaxation in a fixed cell, 7 runs (18 atoms, 60 k-points, spin-polarised): from 61 s (1 step) to 3.1 min (4 steps) on 16 vCPUs (Intel Xeon), summing to 14 min.", "r²SCAN+rVV10 single point with band energies, 3 runs (18 atoms, 60 k-points, spin-polarised): from 2.0 min to 3.1 min (both of those: bands at 97 k-points) on 16 vCPUs (Intel Xeon), summing to 8.3 min.", "Together these used 5.9 vCPU-hours."]}}